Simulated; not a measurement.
{"formula": "LiSn", "space_group": "P2/m", "property": "relaxed structure and formation energy", "method": {"name": "r²SCAN", "program": "dft", "known_error": "On alloys and other crystals with few anions or none in our tests, it missed measured formation enthalpies by 0.05 eV per atom and volumes by 1.5% on average."}, "notes": ["A learned potential took the relaxation's first steps, and DFT finished it. No distortion of lower symmetry was looked for, except any that an order of spins or orbitals brings, so the crystal may be unstable against one.", "The values with spin–orbit coupling rest on a further run, with no atom moved. All the others leave it out.", "The hull is built from a list of measured and predicted phases of these elements, in the same method. Most of those were relaxed by a learned potential and then loosely by DFT, which in a few left the potential's cell as it was.", "The states at the Fermi level are averaged over about 0.1 eV.", "A label such as Li1 counts that element's sites, in the structure's order.", "The formation energy is relative to bcc Li and grey Sn.", "r²SCAN puts grey tin, the reference for Sn, about 0.1 eV per atom too far below white tin, the metal (against the real difference in Mehl et al., arXiv:2010.07168). So a metal's formation energy can be about 0.1 eV too high for each Sn atom, as our fit to measured intermetallics also finds, with a wide scatter. That changes its energy above the hull only where elemental Sn is a competing phase."], "values": {"formation_energy_eV_per_atom": -0.328, "energy_above_hull_meV_per_atom": 0, "cohesive_energy_eV_per_atom": 2.75, "band_gap_eV": 0.0, "states_at_fermi_level_per_eV_per_atom": 0.26, "unenhanced_sommerfeld_coefficient_mJ_per_K2_per_mol_of_atoms": 0.62, "density_g_per_cm3": 5.07, "volume_Å3_per_atom": 20.57, "magnetic_order": "none", "formation_energy_with_spin_orbit_eV_per_atom": -0.328, "band_gap_with_spin_orbit_eV": 0.0, "states_at_fermi_level_with_spin_orbit_per_eV_per_atom": 0.26, "dimensions_of_bonding": 3, "is_polar": false, "nearest_neighbours_Å": {"Sn–Sn": 2.98, "Li–Sn": 2.99}, "neighbours": {"Li1": "8 Sn (4 at 3.05 and 4 at 3.08 Å) and 4 Li (2 at 3.05 and 2 at 3.17 Å)", "Li2": "8 Sn at 2.99 to 3.11 Å and 4 Li (1 at 3.05, 1 at 3.06 and 2 at 3.17 Å)", "Sn1": "8 Li (4 at 3.02 and 4 at 3.05 Å) and 4 Sn at 3.17 Å [cuboctahedron]", "Sn2": "4 Sn (1 at 2.98 and 3 at 3.17 Å) and 8 Li (2 at 2.99, 4 at 3.08 and 2 at 3.11 Å)"}, "lowest_mixture_of_other_formulas": [{"formula": "Li5Sn4", "space_group": "C2/m", "share_of_atoms": 0.9, "formation_energy_eV_per_atom": -0.343, "structure_is_from": "Alexandria"}, {"formula": "Sn", "share_of_atoms": 0.1}], "energy_above_that_mixture_meV_per_atom": -19}, "measured": ["Measured at an unlisted temperature: a = 5.170 Å, b = 3.180 Å, c = 7.740 Å and β = 104.50° (Zeitschrift für Naturforschung B 28, 246, 1973; COD 7221163). The relaxed volume is 0.2% larger. In the measured cell, the relaxed fractional coordinates put every atom within 0.11 Å of its measured place.", "The measured melting point is 758 K (quoted by Kharabadze et al., arXiv:2203.06283, 2022).", "The measured voltage against the metal of its Li atoms is about 0.66 V, between LiSn and Li₂Sn₅, at room temperature, from the open-circuit voltage, on a lithiated bulk tin electrode (Ichitsubo et al., Journal of Materials Chemistry, 2011).", "Measured: band gap 0 eV (metallic, no gap).", "Measured on LiSn (ζ): formation enthalpy -70.2 kJ/mol, or -0.364 eV/atom.", "Measured on LiSn (ζ): formation enthalpy -70.2 kJ/mol.", "Measured: volume 20.53 Å³/atom (diffraction)."], "structure": {"cell": {"a": 5.201, "b": 3.174, "c": 7.737, "beta": 104.9}, "sites": [["Li", "1a", 0, 0, 0], ["Li", "2m", 0.2243, 0, 0.6729], ["Sn", "1e", 0.5, 0.5, 0], ["Sn", "2n", 0.2669, 0.5, 0.3402]], "relaxed_in": "r²SCAN", "before_relaxation": {"source": "a measured one from the Crystallography Open Database", "space_group": "P2/m", "cell": {"a": 5.17, "b": 3.18, "c": 7.74, "beta": 104.5}, "sites": [["Li", "1a", 0, 0, 0], ["Li", "2m", 0.237, 0, 0.664], ["Sn", "1e", 0.5, 0.5, 0], ["Sn", "2n", 0.266, 0.5, 0.34]]}}, "notes_on_the_results": {"notes": ["Another structure of this formula, one from the Materials Project in space group I4_1/amd, lies 1 meV per atom below the crystal, which counts as a tie, and its volume is about 2% larger.", "The relaxed crystal is itself among the listed phases, one from the Materials Project, and the Materials Project or the COD lists a sample in its space group.", "No moments survive from a start with parallel spins."]}, "run_times": {"relaxation_and_ground_state": ["r²SCAN single point, 4 runs (6 atoms): from 5 s (280 k-points, light settings) to 19 s (280 k-points, spin-polarised, light settings) on 4 vCPUs (AMD EPYC), summing to 49 s.", "r²SCAN relaxation, 2 runs (6 atoms): 14 s (700 k-points, 4 steps) and 20 s (288 k-points, 5 steps) on 16 vCPUs (AMD EPYC).", "r²SCAN single point with band energies (6 atoms, 336 k-points, bands at 486 k-points): 7 s on 16 vCPUs (AMD EPYC).", "r²SCAN single point with density of states (6 atoms, 144 k-points, 1,152-point k-mesh for the density of states): 6 s on 16 vCPUs (Intel Xeon).", "r²SCAN+SOC single point with density of states (6 atoms, 144 k-points, 1,152-point k-mesh for the density of states): 41 s on 16 vCPUs (AMD EPYC).", "Together these used 27 vCPU-minutes."]}}